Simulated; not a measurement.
{"formula": "HgVCl3", "space_group": "P-1", "property": "electric field gradients and quadrupole couplings", "method": {"name": "r²SCAN+U+rVV10 (U = 1 eV on V)", "program": "dft", "known_error": "These runs use the DFT code's usual PAW data, as the ground state did."}, "notes": ["The gradients are for atoms at rest. Vzz is the tensor's principal value of largest size. A coupling is the size of eQVzz/h, for the isotope's tabulated quadrupole moment Q (Stone, IAEA, INDC(NDS)-0833, 2021). A site's number counts its element's sites in the structure's order.", "Spin–orbit coupling is left out, which can move the gradients at and beside Hg. In our tests it moved some heavy elements' by next to nothing, and Bi's in Bi₂Se₃ by over half.", "We haven't compared a gradient at Hg with measurement, so the known error doesn't cover it.", "The gradients are those of the magnetic state, whose order, uneven filling of the orbitals or slight distortion can give a site a gradient or an asymmetry that the structure's symmetry forbids. Where it makes a site's atoms differ, the largest is given. An NQR line leaves out the hyperfine field of that order, which would split it.", "The remaining notes are on the crystal's structure and ground state.", "r²SCAN+U+rVV10 can choose the wrong magnetic order, or give one to a crystal that really has none.", "With a U, an order of the d orbitals can distort a crystal far more than it really does."], "caution": "Some of these results are doubtful; see the notes after them.", "structure": {"cell": {"a": 5.76, "b": 6.039, "c": 8.765, "alpha": 80.81, "beta": 75.48, "gamma": 62.71}, "sites": [["Hg", "2i", 0.2479, 0.0002, 0.0002], ["V", "2i", 0.3382, 0.3341, 0.4994], ["Cl", "2i", 0.0587, 0.663, 0.3348], ["Cl", "2i", 0.2925, 0.6272, 0.6759], ["Cl", "2i", 0.3797, 0.0178, 0.3496]], "relaxed_in": "r²SCAN+U+rVV10 (U = 1 eV on V)", "starting_structure": "a calculated one from the Alexandria database"}, "values": {"sites": {"Hg": {"Vzz_1e21_V_per_m2": -24.6, "asymmetry": 0.53, "Vzz_axis": "along a (towards a neighbouring Hg)", "isotope": "201Hg", "quadrupole_coupling_size_MHz": 230, "highest_NQR_line_MHz": 120}, "V": {"Vzz_1e21_V_per_m2": -6.05, "asymmetry": 0.35, "isotope": "51V", "quadrupole_coupling_size_MHz": 7.61, "highest_NQR_line_MHz": 1.61}, "Cl1": {"Vzz_1e21_V_per_m2": -8.6, "asymmetry": 0.12, "isotope": "35Cl", "quadrupole_coupling_size_MHz": 17.0, "highest_NQR_line_MHz": 8.51}, "Cl2": {"Vzz_1e21_V_per_m2": -11.3, "asymmetry": 0.2, "isotope": "35Cl", "quadrupole_coupling_size_MHz": 22.3, "highest_NQR_line_MHz": 11.2}, "Cl3": {"Vzz_1e21_V_per_m2": -6.97, "asymmetry": 0.57, "isotope": "35Cl", "quadrupole_coupling_size_MHz": 13.8, "highest_NQR_line_MHz": 7.24}}}, "ground_state": {"method": "r²SCAN+U+rVV10", "program": "dft", "energy_above_hull_meV_per_atom": 89, "magnetic_order": "ferromagnetic", "kind_of_order_is_decided_in_this_method": false}, "notes_on_the_results": {"notes": ["At Hg, a coarser mesh of k-points changes the gradient by 9%.", "At V, Cl1, Cl2 and Cl3, a coarser mesh of k-points may change the gradient by up to a quarter, or by 0.04 × 10²¹ V/m² where it is small.", "The remaining notes are on the crystal's structure and ground state.", "The crystal's relaxation moved far from the starting structure.", "The crystal's relaxation began in space group R-3 with 10 atoms in the primitive cell, and didn't keep that symmetry.", "The magnetic order is undecided, since the lowest states are too close to rank with confidence.", "The electrons with a U may settle in several states, and this is the lowest that a search found in this cell.", "The crystal comes out as a metal with its U, which suits insulators: a U favours moments, and an order of charges or orbitals that would open a gap can be missed."]}, "run_times": {"this_property": ["r²SCAN+U+rVV10 single point with electric field gradients (10 atoms, 1,680 k-points, spin-polarised): 7.8 min on 16 vCPUs (Intel Xeon).", "r²SCAN+U+rVV10 single point with electric field gradients on a coarser k-mesh as a check (10 atoms, 792 k-points, spin-polarised): 4.4 min on 16 vCPUs (Intel Xeon).", "Together these used 3.3 vCPU-hours."]}}